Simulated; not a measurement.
{"formula": "TiSe5", "space_group": "Cmcm", "property": "vacancy", "of": {"defect": "Se vacancy", "site": ["Se", "8f", 0, 0.4314, 0.6543], "charge": 0}, "method": {"name": "r²SCAN+rVV10 supercell, relaxed in a fixed cell", "program": "dft", "known_error": "In 25 pure metals the vacancy's energy was 0.3 eV from the measured one on average and up to 1.1 eV off; no alloy or metallic compound was checked, and of magnetic compounds only two oxides, whose O vacancies were 0.3 and 0.9 eV too high."}, "notes": ["It is in a supercell of 60 atoms that repeats every 11.2 Å.", "An element's sites are numbered in the order in which the structure lists them."], "caution": "Some of these results are doubtful; see the notes after them.", "structure": {"cell": {"a": 3.565, "b": 13.451, "c": 12.183}, "sites": [["Ti", "4c", 0, 0.1819, 0.25], ["Se", "4c", 0, 0.8249, 0.25], ["Se", "8f", 0, 0.284, 0.0634], ["Se", "8f", 0, 0.4314, 0.6543]], "relaxed_in": "r²SCAN+rVV10", "starting_structure": "a calculated one, made by putting other elements into a structure from the Materials Project or the Crystallography Open Database and relaxing it with the learned potential PET-OMat"}, "values": {"formation_energy_with_its_atom_put_in_its_element_eV": 0.76, "the_same_with_no_atom_moved_eV": 1.47, "element_as": "trigonal Se (space group P3_121)", "change_of_net_moment_muB": 0.0}, "ground_state": {"method": "r²SCAN+rVV10", "program": "dft", "energy_above_hull_meV_per_atom": 4, "magnetic_order": "none"}, "notes_on_the_results": {"notes": ["Of the sites that DFT relaxed, the cheapest is Se3.", "Relaxing moves the nearest atoms: 1 Se by 1.16 Å inwards; 2 Ti by 0.07 Å outwards.", "A learned potential (PET-OMat) gave DFT its first guesses, and found no other low minimum by pushing the atoms around this vacancy. From the undistorted crystal, DFT reached the same energy. Also relaxed: Se2, 0.23 eV higher (its largest move is Se's 0.12 Å); Se1, 0.85 eV higher (its largest move is Se's 0.19 Å). That comparison is only on the relaxation's coarser k-points.", "The crystal lies above a mixture that has elemental Se, so Se's chemical potential in it may be above the element's, which would raise the energy by as much.", "The remaining notes are on the crystal's structure and ground state.", "The ground state's bands, in r²SCAN+rVV10, touch or overlap only slightly, and that functional can close a real gap."]}, "run_times": {"this_property": ["The learned potential PET-OMat, relaxations of a supercell with a vacancy (59 atoms, 3 defect positions): 26 s on 16 vCPUs (Intel Xeon).", "r²SCAN+rVV10 relaxation in a fixed cell, 5 runs (8 k-points): from 42 s (59 atoms, 6 steps) to 78 s (59 atoms, 10 steps) on 16 vCPUs (AMD EPYC), summing to 5.3 min.", "r²SCAN+rVV10 single point, 12 runs (59 atoms): from 22 s (8 k-points) to 78 s (8 k-points, spin-polarised) on 16 vCPUs (AMD EPYC), summing to 10 min.", "r²SCAN+rVV10 single point, 2 runs (12 atoms): 13 s (40 k-points) and 23 s (160 k-points) on 4 vCPUs (AMD EPYC).", "Together these used 4.3 vCPU-hours.", "Its runs, timed or not, include those on the perfect crystal, but not any shared ones behind its element's energy."]}}